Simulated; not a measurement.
{"formula": "AgZr(BO3)2", "space_group": "C2/c", "property": "altermagnetism and spin splitting", "method": {"name": "r²SCAN", "program": "dft", "known_error": "Its classing of a given order agreed with a second analysis for all 137 antiferromagnets in our tests, so it is as sure as the calculated order and structure."}, "notes": ["In the calculated order, spins are opposed in all of the Ag–Ag pairs at 3.73 Å and in none at 5.09 Å. The real crystal's pattern can be another.", "The remaining notes are on the crystal's structure and ground state.", "r²SCAN can choose the wrong magnetic order, or give one to a crystal that really has none."], "caution": "The crystal's structure or ground state is in some doubt; see the notes after the results.", "values": {"is_altermagnet": false, "largest_spin_moment_within_a_sphere_μB": 0.39}, "structure": {"cell": {"a": 7.271, "b": 9.867, "c": 6.544, "beta": 109.5}, "sites": [["Ag", "4e", 0, 0.0907, 0.25], ["Zr", "4e", 0, 0.5671, 0.25], ["B", "8f", 0.2429, 0.3398, 0.2551], ["O", "8f", 0.0884, 0.3972, 0.0919], ["O", "8f", 0.1759, 0.0673, 0.5843], ["O", "8f", 0.2091, 0.2919, 0.7543]], "relaxed_in": "r²SCAN", "starting_structure": "a calculated one from the Alexandria database"}, "ground_state": {"method": "r²SCAN", "program": "dft", "energy_above_hull_meV_per_atom": 94, "magnetic_order": "antiferromagnetic"}, "notes_on_the_results": {"notes": ["It isn't an altermagnet, since a translation takes one spin's atoms to the other's, which makes the two spins' bands the same at every k-point. None of the orders that were searched is one.", "The remaining notes are on the crystal's structure and ground state.", "Without a U, the gap in r²SCAN of a compound with moments on an open d shell can be several times too narrow."]}}